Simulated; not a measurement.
{"formula": "Li4MgGa", "space_group": "P6/mmm", "property": "electric field gradients and quadrupole couplings", "method": {"name": "r²SCAN", "program": "dft", "known_error": "In our tests on 74 crystals, 83 quadrupole couplings of various elements lay typically 10% from the measured ones, and within 25% four times in five, though small ones can be far off."}, "caution": "Some of these results are doubtful; see the notes after them.", "structure": {"cell": {"a": 4.602, "c": 5.603}, "sites": [["Li", "4h", "1/3", "2/3", 0.2757], ["Mg", "1a", 0, 0, 0], ["Ga", "1b", 0, 0, 0.5]], "relaxed_in": "r²SCAN", "starting_structure": "a calculated one from the Alexandria database"}, "values": {"sites": null}, "ground_state": {"method": "r²SCAN", "program": "dft", "energy_above_hull_meV_per_atom": 2, "magnetic_order": "none"}, "notes_on_the_results": {"notes": ["The gradients are for atoms at rest. Vzz is the tensor's principal value of largest size, in 10²¹ V/m², and η its asymmetry. C_Q is the size of eQVzz/h, for ⁶⁹Ga, which has spin 3/2 and Q = +171 mb (Stone, IAEA, INDC(NDS)-0833, 2021). None is given as a value, since a gradient at Ga didn't settle.", "The gradient at Ga didn't settle, since its Vzz of about +0.67 changes by 0.31 on a coarser mesh of k-points.", "Vzz at other sites: Li +0.03, Mg −1.28.", "At another element's site that isn't called unsure, a coarser mesh of k-points may change the gradient by up to a quarter, or by 0.04 × 10²¹ V/m² where it is small."]}, "run_times": {"this_property": ["r²SCAN single point with electric field gradients (6 atoms, 4,860 k-points): 6 s on 16 vCPUs (Intel Xeon).", "r²SCAN single point with electric field gradients (6 atoms, 2,352 k-points): 10 s on 4 vCPUs (Intel Xeon).", "Together these used 2.3 vCPU-minutes."]}}